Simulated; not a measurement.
{"formula": "HfCoIn", "space_group": "P-62m", "property": "magnetic ground state among collinear orders", "method": {"name": "r²SCAN", "program": "dft", "known_error": "On metals of V to Ni other than oxides and halides in our tests, it told rightly whether a magnet has a net moment or is an antiferromagnet in 82 of 96, made strong magnets' net moments 14% too large on average, and gave moments to 13 of 22 that have no magnetic order. Its competing phases and elements may have used any of our builds. Put on one zero, their energies agreed within 0.13 meV per atom in nine of ten, but about one magnetic run in fifty ended in another state."}, "notes": ["The moments are spins alone, and a site's is that within a sphere whose radius is about 0.4 of its atom's shortest bond.", "A label such as Co1 counts that element's sites, in the structure's order.", "The values with spin–orbit coupling rest on a further run, with no atom moved and the spins started along c. All the others leave it out.", "Moments that are too large can reverse the polarisation's sign, as they do in iron.", "r²SCAN puts the magnetic metals Cr, Fe and Co too low in energy beside many of their compounds, so one that has been made can seem unstable, most of all where that element is among its competing phases.", "In our tests r²SCAN made most magnetic metals' net moments too large, a few by over half. A weak moment can be several times too large, and even a large one may not be real."], "caution": "Some of these results are doubtful; see the notes after them.", "structure": {"cell": {"a": 7.35, "c": 3.324}, "sites": [["Hf", "3f", 0.3975, 0, 0], ["Co", "1a", 0, 0, 0], ["Co", "2d", "1/3", "2/3", 0.5], ["In", "3g", 0.7311, 0, 0.5]], "relaxed_in": "r²SCAN", "starting_structure": "a calculated one from the Alexandria database"}, "values": {"magnetic_order": "ferrimagnetic", "kind_of_order_is_decided_in_this_method": false, "net_moment_μB_per_formula_unit": 0.33, "magnetisation_T": 0.074, "site_moments_μB": {"Co1": 1.02, "Co2": [1.26, -1.26]}, "spin_polarisation_at_fermi_level_percent": -19, "with_spin_orbit": {"sizes_of_spin_moments_μB": {"Co": {"from": 0.98, "to": 1.25}}, "net_spin_moment_μB_per_formula_unit": 0.29}, "without_it_on_the_same_k_points": {"sizes_of_spin_moments_μB": {"Co": {"from": 1.0, "to": 1.26}}, "net_spin_moment_μB_per_formula_unit": 0.3}, "list_of_orders": [{"order": "the ground state's order (spins opposed in none of the Co1–Co1 pairs at 3.33 Å, all of the Co2–Co2 pairs at 4.22 Å and half of the Co1–Co2 pairs at 4.54 Å)", "energy_meV_per_magnetic_atom": -50}, {"order": "spins opposed in none of the Co1–Co1 pairs at 3.33 Å, 2/3 of the Co2–Co2 pairs at 4.22 Å and 2/3 of the Co1–Co2 pairs at 4.54 Å", "energy_meV_per_magnetic_atom": -38}, {"order": "spins opposed in none of the Co1–Co1 pairs at 3.33 Å, 2/3 of the Co2–Co2 pairs at 4.22 Å and 1/3 of the Co1–Co2 pairs at 4.54 Å", "energy_meV_per_magnetic_atom": -28}, {"order": "parallel spins (0.8 μB on Co)", "energy_meV_per_magnetic_atom": 0}, {"order": "spins opposed in all of the Co1–Co1 pairs at 3.33 Å, 2/3 of the Co2–Co2 pairs at 4.22 Å and half of the Co1–Co2 pairs at 4.54 Å", "energy_meV_per_magnetic_atom": 51}]}, "ground_state": {"method": "r²SCAN", "program": "dft", "energy_above_hull_meV_per_atom": 81}, "notes_on_the_results": {"notes": ["By their coarse meshes of k-points, the list's energies can be several meV off.", "The polarisation is averaged over about 0.1 eV, and is negative since it favours the minority spin.", "Another structure of this formula, one from Alexandria in space group Cmcm, lies 10 meV per atom below the crystal.", "The magnetic order is undecided, since most of the net moment is that of Co spins, alone or in chains or layers, on which the other spins' couplings largely cancel, and no order was obtained that differs only in that these alternate. The values are for the one that ends lowest. Spins are parallel out to 3.32 Å, and opposed in all of the Co2–Co2 pairs at 4.24 Å and in half of the Co1–Co2 pairs at 4.56 Å.", "This is the lowest state found from ten collinear starts. The list's distances and energies, per Co, are from rougher runs with fewer k-points, on the structure relaxed from parallel spins. With the two compared states relaxed and with the full k-points, this state lies 51 meV per Co below parallel spins. The list leaves out further states, from −14.2 up."]}}